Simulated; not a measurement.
{"formula": "Sc13Co2", "space_group": "P-1", "property": "relaxed structure and formation energy", "method": {"name": "r²SCAN", "program": "dft", "known_error": "On alloys and other crystals with few anions or none in our tests, it missed measured formation enthalpies by 0.05 eV per atom and volumes by 1.5% on average. Its competing phases and elements may have used any of our builds. Put on one zero, their energies agreed within 0.13 meV per atom in nine of ten, but about one magnetic run in fifty ended in another state."}, "notes": ["A learned potential took the relaxation's first steps, and DFT finished it. No distortion of lower symmetry was looked for, except any that an order of spins or orbitals brings, so the crystal may be unstable against one.", "The hull is built from a list of measured and predicted phases of these elements, in the same method. Most of those were relaxed by a learned potential and then loosely by DFT, which in a few left the potential's cell as it was.", "In our tests the cohesive energies of 22 transition metals missed by 0.4 eV per atom on average, and a compound carries its elements' errors in proportion.", "The states at the Fermi level are averaged over about 0.1 eV.", "A label such as Sc1 counts that element's sites, in the structure's order.", "The formation energy is relative to hcp Sc (ferromagnetic in r²SCAN, unlike the real metal; the moments lower that metal by about 40 meV per Sc atom) and ferromagnetic fcc Co (lower in r²SCAN than its usual form).", "Our list of phases has no other structure of this formula, so none was compared.", "r²SCAN puts the magnetic metals Cr, Fe and Co too low in energy beside many of their compounds, so one that has been made can seem unstable, most of all where that element is among its competing phases. In our tests, the formation energies of CoSb, Co₂P, Zr₂Co, HfCo₂, FeGe, FeSi and Cr₃Si lay about 0.1 to 0.2 eV per atom above measured ones, but those of Pt's alloys with Cr or Fe (CrPt₃, FePt, FePt₃ and Fe₃Pt) lay about as far below.", "r²SCAN can give a metal moments that are too large, or that the real one lacks, and can choose the wrong order."], "structure": {"cell": {"a": 5.783, "b": 7.466, "c": 8.873, "alpha": 65.12, "beta": 88.86, "gamma": 82.34}, "sites": [["Sc", "1a", 0, 0, 0], ["Sc", "2i", 0.055, 0.5178, 0.3161], ["Sc", "2i", 0.17, 0.0655, 0.6095], ["Sc", "2i", 0.2292, 0.6167, 0.939], ["Sc", "2i", 0.3088, 0.1568, 0.2278], ["Sc", "2i", 0.4118, 0.6725, 0.5596], ["Sc", "2i", 0.4411, 0.2309, 0.8517], ["Co", "2i", 0.1977, 0.8284, 0.2845]], "relaxed_in": "r²SCAN", "before_relaxation": {"source": "a calculated one from the Alexandria database", "space_group": "P-1", "cell": {"a": 5.806, "b": 7.424, "c": 8.788, "alpha": 65.17, "beta": 89.2, "gamma": 82.46}, "sites": [["Sc", "1a", 0, 0, 0], ["Sc", "2i", 0.0498, 0.5108, 0.3186], ["Sc", "2i", 0.1744, 0.0604, 0.611], ["Sc", "2i", 0.2242, 0.6197, 0.9395], ["Sc", "2i", 0.3084, 0.1562, 0.229], ["Sc", "2i", 0.4207, 0.6695, 0.5617], ["Sc", "2i", 0.4397, 0.2271, 0.8531], ["Co", "2i", 0.1968, 0.823, 0.2876]]}}, "values": {"formation_energy_eV_per_atom": -0.008, "energy_above_hull_meV_per_atom": 71, "cohesive_energy_eV_per_atom": 4.13, "band_gap_eV": 0.0, "states_at_fermi_level_per_eV_per_atom": 0.93, "unenhanced_sommerfeld_coefficient_mJ_per_K2_per_mol_of_atoms": 2.19, "density_g_per_cm3": 3.39, "volume_Å3_per_atom": 22.95, "magnetic_order": "antiferromagnetic", "kind_of_order_is_decided_in_this_method": true, "net_moment_μB_per_formula_unit": 0.0, "dimensions_of_bonding": 3, "is_polar": false, "nearest_neighbours_Å": {"Sc–Co": 2.46, "Sc–Sc": 3.18}, "neighbours": {"Sc1": "2 Co at 2.51 Å (180° apart) and 12 Sc at 3.22 to 3.49 Å", "Sc2, Sc3, Sc5, Sc6 and Sc7": "1 Co at 2.46 to 2.49 Å and 12 Sc at 3.18 to 3.66 Å", "Sc4": "12 Sc at 3.24 to 3.38 Å [cuboctahedron]", "Co": "6 Sc at 2.46 to 2.51 Å [octahedron, angles 85 to 95°]"}, "lowest_mixture_of_other_formulas": [{"formula": "Sc", "share_of_atoms": 0.733}, {"formula": "ScCo", "space_group": "Pm-3m", "share_of_atoms": 0.267, "formation_energy_eV_per_atom": -0.295, "structure_is_from": "the Materials Project"}], "energy_above_that_mixture_meV_per_atom": 71}, "run_times": {"relaxation_and_ground_state": ["The learned potential PET-OMat, first guess at the structure, which DFT may not use (15 atoms): 9 s on 4 vCPUs (AMD EPYC).", "r²SCAN single point, 41 runs: from 12 s (15 atoms, 144 k-points, light settings) to 4.3 min (30 atoms, 80 k-points, spin-polarised, light settings) on 16 vCPUs, summing to 75 min.", "r²SCAN relaxation, 2 runs (spin-polarised, 5 steps): 81 s (30 atoms, 70 k-points) and 1.8 min (15 atoms, 140 k-points) on 16 vCPUs (AMD EPYC).", "r²SCAN single point, 2 runs (30 atoms, 80 k-points, spin-polarised, light settings): 4.4 to 25 min each on 16 vCPUs.", "r²SCAN single point with band energies (30 atoms, 144 k-points, bands at 164 k-points, spin-polarised): 3.4 min on 16 vCPUs (AMD EPYC).", "Together these used 30 vCPU-hours."]}}